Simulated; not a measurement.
{"formula": "BaCu2O4", "space_group": "I4_1/a", "property": "electronic permittivity and Born charges", "method": {"name": "HSE06 perturbation theory, with the ions held, on the structure from r²SCAN", "program": "dft", "known_error": "In our tests of HSE06 on 19 crystals without moments, the electronic permittivity was typically 2% from the measured one, and at worst 35% too low."}, "notes": ["The indices and the reflectance, at normal incidence, hold well below the gap and above the vibrations, and the polarisability is by Clausius and Mossotti's relation. A single permittivity is a mean over directions, and the single index and the reflectance follow from the mean electronic permittivity. The principal indices are listed lowest first, and the birefringence is their spread.", "Tensors have x along a and y in the plane of a and b, and a Born tensor is that of the atom at its site's listed position, with a row for each direction of the field.", "The structure's stability wasn't tested in HSE06.", "The remaining notes are on the crystal's structure and ground state.", "In our tests on oxides and fluorides of Cu or Ag that is beyond divalent, the gap in r²SCAN was typically 45 to 65% narrower than HSE06's, which may itself be too wide."], "caution": "Some of these results are doubtful; see the notes after them.", "structure": {"origin_choice": 2, "cell": {"a": 6.27, "c": 9.456}, "sites": [["Ba", "4a", 0, 0.25, 0.125], ["Cu", "8d", 0, 0, 0.5], ["O", "16f", 0.1462, 0.0058, 0.6682]], "relaxed_in": "r²SCAN", "starting_structure": "a calculated one, made by putting other elements into a structure from the Materials Project or the Crystallography Open Database and relaxing it with the learned potential PET-OMat"}, "values": {"electronic_permittivity": 6.33, "refractive_index": 2.52, "principal_refractive_indices": [2.314, 2.314, 2.877], "birefringence": 0.563, "reflectance_below_the_gap": 0.186, "electronic_polarisability_Å3_per_formula_unit": 14.2, "electronic_permittivity_tensor": [[5.36, 0, 0], [0, 5.36, 0], [0, 0, 8.28]], "born_charges_e": [{"site": "Ba", "mean": 2.78, "tensor": [[2.85, 0.04, 0], [-0.04, 2.85, 0], [0, 0, 2.65]]}, {"site": "Cu", "mean": 2.08, "tensor": [[2.62, -0.62, 0.28], [-0.73, 0.84, 1.08], [-0.92, 0.59, 2.78]]}, {"site": "O", "mean": -1.73, "tensor": [[-1.48, -0.59, -0.5], [-0.52, -1.67, -0.72], [-0.68, -0.91, -2.05]]}]}, "ground_state": {"method": "r²SCAN", "program": "dft", "energy_above_hull_meV_per_atom": 42, "magnetic_order": "none"}, "notes_on_the_results": {"notes": ["Where the gap without exact exchange is narrow or closed, as it is here, HSE06's electronic permittivity can be far off.", "The remaining notes are on the crystal's structure and ground state.", "The crystal lies 42 meV per atom above another structure of this formula, one from our own calculations in space group Cmmm."]}, "run_times": {"this_property": ["HSE06 single point (14 atoms, 4×4×4 k-mesh): 25 s on 16 vCPUs (AMD EPYC).", "HSE06 DFPT permittivity and Born charges with their ground state (14 atoms, 4×4×4 k-mesh, 6×6×6 k-mesh for the field's response in a reduced basis, 2×2×2 k-mesh for the exact exchange in that response): 11 min on 32 vCPUs (AMD EPYC).", "Together these used 5.8 vCPU-hours."]}}